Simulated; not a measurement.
{"formula": "Ge2SeS", "space_group": "P2_1/m", "property": "point defect", "of": {"defect": "F on Se's site"}, "method": {"name": "r²SCAN+rVV10 supercell at one k-point, searched from several starting structures in PBEsol, corrected for its size, and set against HSE06's band edges", "program": "VASP 6.6.1, with our DFT code for the band edges and the permittivity, and pydefect 0.10.1 for the correction", "known_error": "Twenty donors' levels were 0.15 eV from measured ones on average, but the seven deeper than 0.1 eV were 0.4 off and the worst 1.4; formation energies were 0.5 eV off for Schottky and Frenkel pairs, nearly all in halides, and a like calculation of neutral oxygen vacancies was 0.8 eV off."}, "notes": ["Charges from +1 to −1 were calculated, in a supercell of 48 atoms whose images lie 9.7 Å apart. There, at one mean-value k-point, away from Γ, VASP relaxed nine defect structures with PBEsol, and then, with r²SCAN+rVV10, the best at each charge that the defect held. A relaxation stops, often at its first step in the second functional, once it is predicted to gain under 4 meV more in the first or 8 meV in the second, and that gain is counted. One that runs out of steps may have up to 50 meV left. The size correction (after Kumagai and Oba) uses a static permittivity of 17 to 22 by axis.", "F₂ is taken as no richer than at 1000 K and 1 bar, and all else is at 0 K.", "Only the nearest neighbours are listed, so longer bonds may be left out.", "The remaining notes are on the crystal's structure and ground state.", "The gap in r²SCAN+rVV10 is typically 20 to 30% too narrow, by our tests."], "caution": "Some of these results are doubtful; see the notes after them.", "structure": {"cell": {"a": 4.499, "b": 3.708, "c": 10.725, "beta": 90.54}, "sites": [["Ge", "2e", 0.1103, 0.25, 0.3669], ["Ge", "2e", 0.3631, 0.25, 0.8847], ["Se", "2e", 0.5082, 0.25, 0.6536], ["S", "2e", 0.9856, 0.25, 0.1462]], "relaxed_in": "r²SCAN+rVV10", "starting_structure": "an ordered model of a disordered alloy, made by putting other elements into a structure from the Materials Project or the Crystallography Open Database and relaxing it with the learned potential PET-OMat"}, "values": {"host_band_gap_eV": 1.54, "stable_charges": [1, -1], "transition_levels": [{"charges": "+1/-1", "above_valence_band_eV": 0.94, "below_conduction_band_eV": 0.6}], "formation_energy_with_fermi_level_at_valence_band_top_eV": {"+1": 0.44, "-1": 2.32}, "formation_energy_with_fermi_level_in_mid_gap_eV": 1.21, "growth_for_these_energies": {"favours_the_defect": "most", "chemical_potentials_from_elements_at_0_K_eV": {"F": -3.33, "Se": -0.48}, "in_equilibrium_with": ["the phases into which the crystal would decompose, in its place", "elemental Ge", "solid GeS₂ from the Materials Project", "solid Ge₃F₈ from the Materials Project"]}}, "ground_state": {"method": "r²SCAN+rVV10", "program": "our DFT code", "energy_above_hull_meV_per_atom": 30, "magnetic_order": "none"}, "repeats": [{"of": "the study of a defect", "report": ["With r²SCAN+rVV10, our DFT code recomputed the charge states that are stable or nearly so, on VASP's structures, with its own PAW files and elemental energies. The conditions of growth, the permittivity and HSE06's shift of the band edges weren't recomputed. Our DFT code's orbitals weren't examined, so VASP's runs decide which states count, and which of them move with a band edge. VASP's values are in brackets. Counting from the valence-band top, it has (+1/−1) at 0.93 eV (0.94 eV). The defect's formation energy in mid-gap is 1.28 eV (1.21 eV)."], "run_times": {"this_calculation": ["Our DFT code, r²SCAN+rVV10 single point, 4 runs (48 atoms, 1 k-point): from 20 s to 42 s (spin-polarised) on 4 vCPUs (AMD EPYC), summing to 1.8 min.", "pydefect, finite-size charge corrections, 2 runs: 3 s each on 4 vCPUs (AMD EPYC).", "Our DFT code, r²SCAN+rVV10 single point with band energies, 2 runs (8 atoms, 120 k-points): 9 s (bands at 4 k-points) and 14 s (bands at 26 k-points) on 4 vCPUs (AMD EPYC).", "Together these used 9.1 vCPU-minutes."]}}], "notes_on_the_results": {"notes": ["Aligned by the mean electrostatic potential, HSE06's valence-band top lies 0.16 eV below r²SCAN+rVV10's, and its conduction-band bottom 0.19 eV above r²SCAN+rVV10's, whose gap is 1.20 eV with the supercell's settings. Unless it is said below, a deep level stays put while those edges move, so its depth changes by that edge's shift.", "The level (+1/−1) takes more than one electron at once (negative U), and there the charge 0 lies 0.56 eV higher by a hydrogen-like estimate.", "At a charge of +1, it has 2 Ge at 2.03 to 2.08 Å, where Se had 3 Ge at 2.54 to 2.57 Å, and lies 0.8 Å off the site, and one Ge atom has moved 0.7 Å away from the defect's site. At a charge of −1, it has 3 Ge at 1.88 to 2.68 Å, where Se had 3 Ge at 2.54 to 2.57 Å, and lies 1.0 Å off the site, and 3 Ge atoms have moved 0.6 to 0.7 Å off their sites.", "These energies put the crystal 30 meV per atom above its competing phases of other formulas, so it is taken as level with them, which narrows the chemical potentials' range or fixes them."]}, "run_times": {"this_property": ["Our DFT code, r²SCAN single point, 2 runs (8 atoms): 7 s (60 k-points) and 12 s (200 k-points) on 4 vCPUs (AMD EPYC).", "Our DFT code, r²SCAN single point with band energies, 3 runs (8 atoms): from 6 s (60 k-points, bands at 24 k-points) to 16 s (60 k-points, bands at 110 k-points) on 4 vCPUs (AMD EPYC), summing to 33 s.", "Our DFT code, HSE06 single point with band energies (8 atoms, 96 k-points, bands at 4 k-points): 1.8 min on 16 vCPUs (AMD EPYC).", "Our DFT code, r²SCAN DFPT Γ-point phonons, permittivity and Born charges with their ground state (8 atoms, 120 k-points, 360-point k-mesh for the density and further k-points of its own for the field's response): 2.0 min on 16 vCPUs (AMD EPYC).", "pydefect, finite-size charge corrections, 8 runs: 2 to 4 s each on 4 vCPUs, summing to 18 s.", "Its runs, timed or not, include those on the perfect crystal, and any on an element, but not those behind its hull of competing phases."]}}